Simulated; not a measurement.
{"formula": "Nb5Ge3C", "space_group": "P6_3/mcm", "property": "relaxed structure and formation energy", "method": {"name": "r²SCAN", "program": "dft", "known_error": "On alloys and other crystals with few anions or none in our tests, it missed measured formation enthalpies by 0.05 eV per atom and volumes by 1.5% on average. Its competing phases and elements may have used any of our builds. Put on one zero, their energies agreed within 0.13 meV per atom in nine of ten, but about one magnetic run in fifty ended in another state."}, "notes": ["A learned potential took the relaxation's first steps, and DFT finished it. No distortion of lower symmetry was looked for, except any that an order of spins or orbitals brings, so the crystal may be unstable against one.", "The hull is built from a list of measured and predicted phases of these elements, in the same method. Most of those were relaxed by a learned potential and then loosely by DFT, which in a few left the potential's cell as it was.", "In our tests the cohesive energies of 22 transition metals missed by 0.4 eV per atom on average, and a compound carries its elements' errors in proportion.", "The states at the Fermi level are averaged over about 0.1 eV.", "A label such as Nb1 counts that element's sites, in the structure's order.", "The formation energy is relative to bcc Nb, diamond Ge and graphite.", "Our list of phases has no other structure of this formula, so none was compared."], "values": {"formation_energy_eV_per_atom": -0.606, "energy_above_hull_meV_per_atom": 0, "cohesive_energy_eV_per_atom": 6.32, "band_gap_eV": 0.0, "states_at_fermi_level_per_eV_per_atom": 0.38, "unenhanced_sommerfeld_coefficient_mJ_per_K2_per_mol_of_atoms": 0.9, "density_g_per_cm3": 8.36, "volume_Å3_per_atom": 15.32, "magnetic_order": "none", "dimensions_of_bonding": 3, "is_polar": false, "nearest_neighbours_Å": {"Nb–C": 2.22, "Nb–Ge": 2.68}, "neighbours": {"Nb1": "6 Ge at 2.69 Å and 8 Nb (2 at 2.75 and 6 at 3.31 Å)", "Nb2": "2 C at 2.22 Å (76° apart), 5 Ge (2 at 2.68, 1 at 2.78 and 2 at 3.06 Å) and 10 Nb (2 at 3.02, 4 at 3.25 and 4 at 3.31 Å)", "Ge": "9 Nb at 2.68 to 3.06 Å and 2 Ge at 3.10 Å", "C": "6 Nb at 2.22 Å [CNb₆ octahedron, angles 86 to 94°]"}, "lowest_mixture_of_other_formulas": [{"formula": "Nb10Ge6C", "space_group": "P-31m", "share_of_atoms": 0.708, "formation_energy_eV_per_atom": -0.607, "structure_is_from": "the Materials Project"}, {"formula": "Nb2GeC", "space_group": "P6_3/mmc", "share_of_atoms": 0.278, "formation_energy_eV_per_atom": -0.597, "structure_is_from": "the Materials Project"}, {"formula": "Ge", "share_of_atoms": 0.014}], "energy_above_that_mixture_meV_per_atom": -10}, "structure": {"cell": {"a": 7.615, "c": 5.493}, "sites": [["Nb", "4d", "1/3", "2/3", 0], ["Nb", "6g", 0.2292, 0, 0.25], ["Ge", "6g", 0.5943, 0, 0.25], ["C", "2b", 0, 0, 0]], "relaxed_in": "r²SCAN", "before_relaxation": {"source": "a calculated one from the Open Quantum Materials Database", "space_group": "P6_3/mcm", "cell": {"a": 7.664, "c": 5.524}, "sites": [["Nb", "4d", "1/3", "2/3", 0], ["Nb", "6g", 0.2295, 0, 0.25], ["Ge", "6g", 0.5949, 0, 0.25], ["C", "2b", 0, 0, 0]]}}, "notes_on_the_results": {"notes": ["The relaxed crystal is itself among the listed phases, one from OQMD.", "No lower state came from starting with parallel spins."]}, "run_times": {"relaxation_and_ground_state": ["The learned potential PET-MAD, first guess at the structure, which DFT may not use (18 atoms): 13 s on 4 vCPUs (Intel Xeon).", "r²SCAN single point, 5 runs (18 atoms): from 10 s (45 k-points, spin-polarised) to 25 s (175 k-points, spin-polarised, light settings) on 4 vCPUs, summing to 84 s.", "r²SCAN relaxation (18 atoms, 175 k-points, 5 steps): 16 s on 4 vCPUs (Intel Xeon 6975P-C).", "r²SCAN relaxation (18 atoms, 441 k-points, 4 steps): 3 s on one H100 GPU.", "r²SCAN single point with band energies (18 atoms, 175 k-points, bands at 96 k-points): 13 s on 16 vCPUs (AMD EPYC).", "Together these used 11 vCPU-minutes and 3 s of an H100."]}}